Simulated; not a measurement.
{"formula": "CsLiGeSe3", "space_group": "C2/m", "property": "relaxed structure and formation energy", "method": {"name": "r²SCAN+rVV10", "program": "dft"}, "notes": ["The hull is built from a list of measured and predicted phases of these elements, in the same method. Most of those were relaxed by a learned potential and then loosely by DFT, which in a few left the potential's cell as it was.", "A label such as Se1 counts that element's sites, in the structure's order.", "The formation energy is relative to bcc Cs, bcc Li, diamond Ge and trigonal Se.", "Our list of phases has no other structure of this formula, so none was compared.", "The gap in r²SCAN+rVV10 is typically 20 to 30% too narrow, by our tests."], "values": {"formation_energy_eV_per_atom": -0.868, "energy_above_hull_meV_per_atom": 122, "cohesive_energy_eV_per_atom": 3.3, "band_gap_eV": 2.1, "gap_is_direct": true, "least_direct_gap_eV": 2.1, "density_g_per_cm3": 3.64, "volume_Å3_per_atom": 34.12, "magnetic_order": "none", "dimensions_of_bonding": 3, "is_polar": false, "nearest_neighbours_Å": {"Ge–Se": 2.25, "Li–Se": 2.57, "Cs–Se": 3.64}, "neighbours": {"Cs": "8 Se at 3.64 to 3.97 Å and 1 Ge at 3.98 Å", "Li": "4 Se (2 at 2.57 and 2 at 2.67 Å) [LiSe₄, with angles of 73, 100, 121 and 129°]", "Ge": "3 Se (2 at 2.25 and 1 at 2.26 Å) [GeSe₃ trigonal plane]", "Se1": "1 Ge at 2.26 Å, 2 Li at 2.67 Å and 2 Cs at 3.64 and 3.97 Å", "Se2": "1 Ge at 2.25 Å, 1 Li at 2.57 Å and 3 Cs (1 at 3.66, 1 at 3.69 and 1 at 3.86 Å)"}, "shortest_distances_of_other_pairs_Å": {"Li–Ge": 3.64}, "lowest_mixture_of_other_formulas": [{"formula": "Cs2Ge2Se5", "space_group": "C2/c", "share_of_atoms": 0.375, "formation_energy_eV_per_atom": -0.845, "structure_is_from": "OQMD"}, {"formula": "Li4GeSe4", "space_group": "P4_2/nmc", "share_of_atoms": 0.375, "formation_energy_eV_per_atom": -1.083, "structure_is_by_analogy": true}, {"formula": "Cs2GeSe3", "space_group": "C2/m", "share_of_atoms": 0.25, "formation_energy_eV_per_atom": -1.071, "structure_is_from": "the Materials Project"}], "energy_above_that_mixture_meV_per_atom": 122}, "structure": {"cell": {"a": 9.083, "b": 10.361, "c": 9.023, "beta": 105.31}, "sites": [["Cs", "4i", 0.2328, 0, 0.6465], ["Li", "4g", 0, 0.2929, 0], ["Ge", "4i", 0.1717, 0, 0.1934], ["Se", "4i", 0.3535, 0, 0.0644], ["Se", "8j", 0.0806, 0.1853, 0.2655]], "relaxed_in": "r²SCAN+rVV10", "before_relaxation": {"source": "a calculated one from the Alexandria database", "space_group": "C2/m", "cell": {"a": 9.865, "b": 10.401, "c": 9.042, "beta": 102.56}, "sites": [["Cs", "4i", 0.2143, 0, 0.6612], ["Li", "4g", 0, 0.2928, 0], ["Ge", "4i", 0.1833, 0, 0.1921], ["Se", "4i", 0.3691, 0, 0.0777], ["Se", "8j", 0.0904, 0.186, 0.2611]]}}, "notes_on_the_results": {"notes": ["DFT reaches this structure both by itself and after a learned potential has taken the relaxation's first steps. No distortion of lower symmetry was looked for, except any that an order of spins or orbitals brings, so the crystal may be unstable against one.", "Through its 4 Se, Li shares an edge with 1 Li, and corners with 4 Ge. Through its 3 Se, Ge shares corners with 4 Li. That count leaves out Cs.", "No moments survive from a start with parallel spins.", "The band gap is direct, at Γ. The valence bands are as high at a point near k = (0.17, 0, 0.25), to within 0.01 eV. Here k is in the reciprocal axes of the conventional cell."], "on_the_method": {"known_error": "On compounds with a large volume per atom in our tests, it missed measured formation enthalpies by 0.06 eV per atom and volumes by 1.7% on average. Its competing phases and elements may have used any of our builds. Put on one zero, their energies agreed within 0.13 meV per atom in nine of ten, but about one magnetic run in fifty ended in another state."}}, "run_times": {"relaxation_and_ground_state": ["The learned potential PET-MAD, first guess at the structure, which DFT may not use (12 atoms): 13 s on 4 vCPUs (AMD EPYC).", "r²SCAN+rVV10 single point, 2 runs (12 atoms, 24 k-points, spin-polarised): 36 to 37 s each on 4 vCPUs (Intel Xeon).", "r²SCAN+rVV10 single point (12 atoms, 96 k-points): 10 s on 16 vCPUs (Intel Xeon).", "r²SCAN+rVV10 relaxation, 3 runs (12 atoms): from 5 s (18 k-points, 2 steps) to 16 s (18 k-points, 7 steps) on 16 vCPUs (Intel Xeon), summing to 34 s.", "r²SCAN+rVV10 single point with band energies (12 atoms, 30 k-points, bands at 44 k-points): 10 s on 16 vCPUs (Intel Xeon).", "r²SCAN+rVV10 single point with band energies, 2 runs (12 atoms, 30 k-points): 32 s (bands at 11 k-points) and 33 s (bands at 17 k-points) on 4 vCPUs (Intel Xeon).", "Together these used 24 vCPU-minutes."]}}